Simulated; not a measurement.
{"formula": "Ba6Bi2IBr3", "space_group": "C2/m", "property": "Bader charges", "method": {"name": "r²SCAN+rVV10, with Bader's analysis of the density", "program": "our DFT code", "known_error": "In our tests on over 100 crystals, our DFT code's and VASP's mean charges of an element differed by 0.01 e in the median, and by about 0.3 e at most, in perchlorates, where our DFT code's match a calculation with all the electrons."}, "notes": ["A Bader charge is not an oxidation state: in a salt it's usually smaller, and in an alloy it also counts how the atoms share the space.", "Our own script averages the atoms' charges, and gives any maximum of the density on a bond between two like atoms of a non-metal or metalloid to those atoms.", "Electrons between the atoms, as in an electride, count as an atom's unless the density has a maximum there.", "The values leave out spin–orbit coupling."], "values": {"mean_charges_e": {"Ba": 1.26, "Bi": -1.84, "I": -1.0, "Br": -0.95}, "mean_basin_volumes_Å3": {"Ba": 31.6, "Bi": 59.6, "I": 51.6, "Br": 41.8}}, "structure": {"cell": {"a": 20.913, "b": 4.977, "c": 9.495, "beta": 100.38}, "sites": [["Ba", "4i", 0.1682, 0, 0.5781], ["Ba", "4i", 0.1702, 0, 0.0843], ["Ba", "4i", 0.5007, 0, 0.7396], ["Bi", "4i", 0.3367, 0, 0.6751], ["I", "2a", 0, 0, 0], ["Br", "2c", 0, 0, 0.5], ["Br", "4i", 0.3343, 0, 0.1676]], "relaxed_in": "r²SCAN+rVV10", "starting_structure": "a calculated one from the Alexandria database"}, "ground_state": {"method": "r²SCAN+rVV10", "program": "our DFT code", "energy_above_hull_meV_per_atom": 46, "magnetic_order": "none"}, "run_times": {"this_property": ["Our DFT code, r²SCAN+rVV10 single point with Bader charges (12 atoms, 200 k-points): 47 s on 16 vCPUs (Intel Xeon)."]}}